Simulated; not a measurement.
{"formula": "WOF4", "space_group": "P-1", "property": "relaxed structure and ground state", "method": {"name": "LDA", "program": "dft", "in_general": "The crystal is relaxed with density functional theory in a plane-wave PAW code, using LDA, the local density approximation, with spin. DFT starts from a learned potential's guess (PET-MAD or PET-OMat) where that lies near the starting structure, and from the starting structure too where the guess goes far. A few collinear magnetic orders are tried wherever a moment survives, and the relaxation keeps the starting symmetry unless such an order lowers it. All this is at 0 K, for perfectly ordered crystals, without zero-point energy, spin–orbit coupling, a Hubbard U or long-range dispersion forces.", "caveats": ["Its PAW files were made for PBE, and in tests two programs' LDA formation energies typically differed by 0.01 eV per atom, and by 0.02 in oxides.", "The real crystal has rings of four W joined through F, with O and F mixed on outer sites. This is an ordered model of it, in P-1."]}, "values": {"volume_Å3_per_atom": 13.02, "density_g_per_cm3": 5.86, "formation_energy_eV_per_atom": -2.769, "band_gap_eV": 4.31, "least_direct_gap_eV": 4.31, "magnetic_order": "none"}, "structure": {"cell": {"a": 4.863, "b": 8.369, "c": 8.389, "alpha": 112.61, "beta": 94.1, "gamma": 94.31}, "sites": [["W", "2i", 0.0191, 0.197, 0.2754], ["W", "2i", 0.27, 0.7207, 0.2438], ["O", "2i", 0.133, 0.17, 0.0841], ["O", "2i", 0.377, 0.528, 0.2194], ["F", "2i", 0.0954, 0.3469, 0.8488], ["F", "2i", 0.117, 0.5928, 0.6683], ["F", "2i", 0.1265, 0.7767, 0.4649], ["F", "2i", 0.1163, 0.9835, 0.2896], ["F", "2i", 0.3336, 0.3016, 0.426], ["F", "2i", 0.3346, 0.9152, 0.7931], ["F", "2i", 0.3586, 0.7393, 0.0438], ["F", "2i", 0.425, 0.1288, 0.6316]], "relaxed_in": "LDA", "starting_structure": "a guess, made by exchanging O and F in an entry of the Crystallography Open Database", "before_relaxation": {"space_group": "P-1", "cell": {"a": 5.15, "b": 8.676, "c": 8.676, "alpha": 112.42, "beta": 93, "gamma": 93}, "sites": [["W", "2i", 0, 0.2059, 0.2941], ["W", "2i", 0.2649, 0.7368, 0.2368], ["O", "2i", 0.1081, 0.1684, 0.1078], ["O", "2i", 0.3448, 0.5554, 0.228], ["F", "2i", 0.0782, 0.3331, 0.8331], ["F", "2i", 0.1081, 0.6078, 0.6684], ["F", "2i", 0.1285, 0.7816, 0.4734], ["F", "2i", 0.1285, 0.9734, 0.2816], ["F", "2i", 0.3103, 0.2844, 0.4224], ["F", "2i", 0.3103, 0.9224, 0.7844], ["F", "2i", 0.3448, 0.728, 0.0554], ["F", "2i", 0.4419, 0.1355, 0.6355]]}}, "notes_on_the_results": {"notes": ["Relaxed WOF₄: space group P-1, 24 atoms in the primitive cell, 13.02 Å³ per atom, 5.86 g/cm³", "Neighbours: W1 and W2 have 1 O at 1.67 Å and 5 F (4 at 1.82 to 1.93 and 1 at 2.27 to 2.28 Å) [WOF₅ octahedron, uneven bonds, angles 78 to 102°]. O1 and O2 have 1 W at 1.67 Å. F1, F2, F5, F6, F7 and F8 have 1 W at 1.82 to 1.84 Å. F3 and F4 have 2 W (1 at 1.93 and 1 at 2.27 to 2.28 Å) (166 to 171° apart).", "The strongest bonds, judged by their lengths, form separate W₄O₄F₁₆ groups, and the shortest contact between those is F–F at 2.62 Å.", "DFT ends in this structure both from the starting structure and from a learned potential's guess.", "Formation energy: −2.769 eV per atom, from bcc W (space group Im-3m), O₂ molecules and F₂ molecules.", "Magnetism: no moments survive from a start with parallel spins.", "Band gap (LDA): 4.31 eV, direct, at a point near k = (0.43, −0.5, 0.34). The valence bands are as high at the zone-boundary point k = (0.5, −0.5, 0.5), to within 0.01 eV. Here k is in the reciprocal axes of the conventional cell."]}, "run_times": {"this_calculation": ["The learned potential PET-MAD, first guess at the structure, which DFT may not use (24 atoms): 15 s on 4 vCPUs (AMD EPYC).", "LDA single point, 2 runs (24 atoms, 36 k-points, spin-polarised): 6 s each on 16 vCPUs (AMD EPYC).", "LDA relaxation, 4 runs (24 atoms): from 7 s (24 k-points, 4 steps) to 17 s (16 k-points, 9 steps) on 16 vCPUs (AMD EPYC), summing to 55 s.", "LDA single point with band energies, 2 runs (24 atoms, 36 k-points): 8 s (bands at 52 k-points) and 14 s (bands at 147 k-points) on 16 vCPUs (AMD EPYC).", "LDA single point with band energies (24 atoms, 36 k-points, bands at 15 k-points): 11 s on 4 vCPUs (AMD EPYC).", "Together these used 25 vCPU-minutes."]}}